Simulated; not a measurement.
{"formula": "Sr2Au4InSi3", "space_group": "P-4m2", "property": "optical response and colour of a metal", "method": {"name": "r²SCAN", "program": "dft", "known_error": "In our tests on 21 metals, its reflectance near 633 nm missed the measured one by 4 percentage points in the median, but by 19 to 28 in copper, TiN and AuAl₂, and in an earlier test by 38 in VN."}, "notes": ["The spectrum is that of independent particles, without local fields or spin–orbit coupling. The free electrons' damping isn't calculated, but taken as 0.1 eV. The transitions between bands are smeared by 0.1 eV, and their lifetimes, which would smooth peaks and dips, are left out.", "A reflectance is a flat surface's at normal incidence, and the colour is that of its mirror reflection in daylight. They and ε are means over polarisations. The film is free-standing and has that mean ε, and the sunlight is AM1.5G. The sphere is far smaller than the wavelength, and a value for a range is a mean over photon energy.", "r²SCAN puts the filled d bands of Au too high, so any transitions from them begin too low, in a true metal by some tenths of an eV.", "The lowest plasmon is taken as the first energy at which ε₁ rises through zero with an ε₂ under 2, or under 5 if that zero is sharp. The strongest peak of energy loss can lie far higher. Over 8 eV ε₁ often grazes zero, so the plasmon can be many eV wide, and another zero could have counted. Its energy hasn't been tested against measurement."], "values": {"unscreened_plasma_energy_of_free_electrons_eV": 5.47, "least_unscreened_plasma_energy_over_polarisations_eV": 5.31, "polarisation_of_plasmon_and_onset": "none, as they are those of the mean ε", "lowest_plasmon_eV": 13.1, "interband_onset_eV": null, "reflectance_percent": {"450 nm": 46, "550 nm": 52, "633 nm": 53, "650 nm": 53}, "permittivity_at_633_nm": {"ε1": -1.2, "ε2": 16}, "interband_ε2": {"0.5 eV": 55, "0.75 eV": 26, "1 eV": 17, "1.25 eV": 15, "1.5 eV": 14, "2 eV": 16, "3 eV": 10, "5 eV": 6.0}, "plasmonic_quality_−ε1/ε2_at_633_nm": 0.07, "colour_CIELAB": {"L*": 77, "a*": 0, "b*": 5, "C*": 5}, "sunlight_absorbed_by_an_opaque_piece_percent": 38, "daylight_through_a_10_nm_film_percent": 30, "width_of_hyperbolic_range_eV": 0.0, "absorption_of_a_small_sphere_in_water_um2_per_um3": {"400 to 700 nm": 22, "700 to 1350 nm": 7.1}, "mean_interband_ε2_from_800_to_2500_nm": 22}, "structure": {"cell": {"a": 4.417, "c": 10.799}, "sites": [["Sr", "2g", 0, 0.5, 0.2391], ["Au", "1a", 0, 0, 0], ["Au", "1b", 0.5, 0.5, 0], ["Au", "2g", 0, 0.5, 0.6493], ["In", "1c", 0.5, 0.5, 0.5], ["Si", "1d", 0, 0, 0.5], ["Si", "2g", 0, 0.5, 0.8763]], "relaxed_in": "r²SCAN", "starting_structure": "a calculated one from the Alexandria database"}, "ground_state": {"method": "r²SCAN", "program": "dft", "energy_above_hull_meV_per_atom": 36, "magnetic_order": "none"}, "notes_on_the_results": {"notes": ["The free electrons' plasma energy is 5.47 eV (5.5 across c and 5.3 along c). With the transitions between bands, the lowest plasmon lies at 13.10 eV, where the mean ε₁ rises through zero and ε₂, with the free electrons' part, is 1.1.", "Up to 8 eV, the mean ε₂ of the transitions between bands has a local peak of 15 at 2.0 eV. It is already over 1 at 0.3 eV, the lowest energy that is looked at, so no onset is given. A clear window, in which it stays under 1 just above the plasmon, is looked for only where the plasmon lies under 5 eV.", "At 633 nm, by axis, ε is 0.32 + 20i across c and −4.2 + 7.2i along c.", "The absorption of a small sphere of it in water has no strong, clear peak between 0.5 and 5 eV, but rises to 71 μm² per μm³ by 5 eV. The sphere's plasmon needs ε₁ near −3.5 and a small ε₂.", "From 2.41 eV to 4.15 eV, ε₁ is negative for one polarisation and positive for another, and that is the widest of several such stretches. But to count as hyperbolic it has to be larger in size than ε₂ in both, and no such range is 0.05 eV wide. Within that stretch it comes nearest at 2.76 eV, where ε is −3.5 + 11i across c and 2.3 + 8.3i along c."]}, "run_times": {"this_property": ["r²SCAN single point with independent-particle optics (10 atoms, 294 k-points, 147-point k-mesh for the optics, 134 bands, k·p interpolation between the k-points): 1.8 min on 4 vCPUs (AMD EPYC)."]}}